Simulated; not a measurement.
{"formula": "MgIn", "space_group": "P4/mmm", "property": "plasma frequency and Fermi velocity", "method": {"name": "r²SCAN", "program": "The DFT code and BoltzTraP2 26.3.1", "known_error": "In our tests on 28 metals, its plasma frequencies missed the measured ones by 13% in the median and were mostly too high, most of all in the magnets Fe and FeSn, at 1.7 and 2.6 times the measured."}, "notes": ["BoltzTraP2 interpolated the bands from 960 irreducible k-points. The sums over the Fermi surface are at 300 K, without spin–orbit coupling. The plasma frequency is Drude's, unscreened. All electrons are taken to have one mean free path λ, which isn't calculated. Correlations that make electrons heavier are left out."], "structure": {"cell": {"a": 3.218, "c": 4.38}, "sites": [["Mg", "1a", 0, 0, 0], ["In", "1d", 0.5, 0.5, 0.5]], "relaxed_in": "r²SCAN", "starting_structure": "a measured one from the Crystallography Open Database"}, "values": {"plasma_frequency_eV": 9.53, "rms_fermi_velocity_1e5_m_per_s": 14.7, "resistivity_times_mean_free_path_1e-16_ohm_m2": 8.22, "lowest_plasma_frequency_eV": 9.11, "highest_plasma_frequency_eV": 9.73, "resistivity_times_mean_free_path_along_best_axis_1e-16_ohm_m2": 7.96, "resistivity_times_mean_free_path_along_worst_axis_1e-16_ohm_m2": 8.81}, "ground_state": {"method": "r²SCAN", "program": "dft", "energy_above_hull_meV_per_atom": 0, "magnetic_order": "none"}, "notes_on_the_results": {"notes": ["The plasma frequency is 9.73 eV in the ab plane and 9.11 along c, with a root mean square of 9.53.", "The resistivity times λ is 7.96 × 10⁻¹⁶ Ω m² in the ab plane and 8.81 along c, with a harmonic mean of 8.22."]}, "run_times": {"this_property": ["r²SCAN single point with band energies, 5 runs (2 atoms, 972 k-points): from 3 s (bands at 164 k-points) to 9 s (bands at 960 k-points) on 4 vCPUs, summing to 21 s.", "BoltzTraP2, band interpolation and Boltzmann transport, 3 runs (2 atoms, 3 bands): from 6 s (164 irreducible k-points) to 12 s (960 irreducible k-points) on 4 vCPUs (Intel Xeon), summing to 27 s.", "Together these used 3.2 vCPU-minutes."]}}